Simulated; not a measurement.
{"formula": "KLuBeF6", "space_group": "P2_1/m", "property": "band gap", "method": {"name": "HSE06, without phonons or spin–orbit coupling, but for the values that name the coupling", "program": "dft"}, "notes": ["The change that spin–orbit coupling makes to the gap is from HSE06 made self-consistent with it.", "Coordinates of k are in the reciprocal axes of the conventional cell.", "The remaining notes are on the crystal's structure and ground state.", "r²SCAN puts Lu's filled 4f levels above fluorine's 2p band, so a fluoride's gap can be too narrow in r²SCAN. In our tests two Lu fluorides' gaps lay 1.2 to 1.3 eV under those with Y in place of Lu, against 0.2 to 0.3 in HSE06."], "values": {"band_gap_eV": 9.81, "gap_type": "indirect", "valence_top_at": "zone-boundary point k = (0.5, 0, −0.5)", "conduction_bottom_at": "Γ", "least_direct_gap_eV": 9.97, "least_direct_gap_at": "Γ", "band_gap_with_spin_orbit_eV": 9.79, "least_direct_gap_with_spin_orbit_eV": 9.94}, "structure": {"cell": {"a": 6.289, "b": 5.725, "c": 6.892, "beta": 112.96}, "sites": [["K", "2e", 0.0695, 0.25, 0.2072], ["Lu", "2e", 0.3873, 0.25, 0.8217], ["Be", "2e", 0.7672, 0.25, 0.5369], ["F", "2e", 0.552, 0.25, 0.5879], ["F", "2e", 0.9891, 0.25, 0.7435], ["F", "4f", 0.2291, 0.5329, 0.5963], ["F", "4f", 0.3221, 0.5017, 0.0379]], "relaxed_in": "r²SCAN", "starting_structure": "a calculated one from the Materials Project"}, "ground_state": {"method": "r²SCAN", "program": "dft", "energy_above_hull_meV_per_atom": 0, "band_gap_eV": 7.84, "magnetic_order": "none"}, "notes_on_the_results": {"on_the_method": {"known_error": "In our tests on 19 halides to which it gave over 6 eV, HSE06 was 2 eV narrower than the measured gap on average."}}, "run_times": {"this_property": ["HSE06 single point with band energies (18 atoms, 24 k-points, bands at 4 k-points): 50 s on 16 vCPUs (AMD EPYC).", "r²SCAN+SOC single point with band energies (18 atoms, 30 k-points, with a search for the band edges over many further k-points): 12 s on 16 vCPUs (AMD EPYC).", "HSE06+SOC single point with band energies (18 atoms, 24 k-points, bands at 1 k-point): 60 s on 16 vCPUs (AMD EPYC).", "Together these used 33 vCPU-minutes."]}}